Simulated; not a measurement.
{"formula": "Cs3BaMg2Br9", "space_group": "P-3m1", "property": "refractive index and optical absorption", "method": {"name": "r²SCAN+rVV10 by independent particles, moved to HSE06's gap, without excitons, local fields, phonons or spin–orbit coupling", "program": "dft", "known_error": "In our tests on 54 crystals with direct gaps over 1.2 eV, it missed the refractive index measured below the gap by 3% on average, while Abbe numbers were about a quarter too high, and absorption near the edge was often only half the measured."}, "notes": ["The onsets rest on HSE06's gap, which is too narrow in such halides, and leave out excitons, which lower a real edge and so take back part of that error. In our tests on five, that gap lay from 1.5 eV under the measured edge of absorption to 0.3 above it.", "The remaining notes are on the crystal's structure and ground state.", "The gap of a halide in r²SCAN+rVV10 is typically 25 to 35% too narrow, by our tests."], "caution": "Some of these results are doubtful; see the notes after them.", "structure": {"cell": {"a": 7.848, "c": 9.94}, "sites": [["Cs", "1a", 0, 0, 0], ["Cs", "2d", "1/3", "2/3", 0.3115], ["Ba", "1b", 0, 0, 0.5], ["Mg", "2d", "1/3", "2/3", 0.8496], ["Br", "3e", 0.5, 0, 0], ["Br", "6i", 0.1771, 0.8229, 0.6939]], "relaxed_in": "r²SCAN+rVV10", "starting_structure": "a calculated one from the Alexandria database"}, "values": {"refractive_index_at_long_wavelengths": 1.77, "electronic_permittivity": 3.12, "refractive_index_at_589_nm": 1.8, "birefringence_at_long_wavelengths": 0.007, "birefringence_at_589_nm": 0.009, "abbe_number": 34, "onset_of_direct_absorption_at_1_per_μm_eV": 5.25, "onset_above_band_gap_eV": 0.35, "onset_of_direct_absorption_at_10_per_μm_eV": 6.03, "direct_absorption_at_589_nm_per_μm": 0, "efficiency_of_an_ideal_solar_cell_0.5_μm_thick_by_direct_absorption_percent": 0.0}, "ground_state": {"method": "r²SCAN+rVV10", "program": "dft", "energy_above_hull_meV_per_atom": 58, "magnetic_order": "none"}, "notes_on_the_results": {"notes": ["Every transition is moved up by 0.46 eV, which makes the least direct gap 4.97 eV, as in HSE06. The band gap in HSE06 is 4.90 eV, and without phonons nothing is absorbed between the two.", "The transition across r²SCAN+rVV10's least direct gap, at Γ, is forbidden or nearly so: its Kane energy 2|p|²/m is under 0.01 eV. The first transition at that point whose mean Kane energy is 1 eV or more lies 0.26 eV higher.", "The polarisations' onsets lie close together: their spread, from where one reaches 1 per μm to where all do, is 0.03 eV.", "Up to 12 eV, the mean ε₂, smoothed by 0.1 eV, has peaks of 3.5 at 6.7 eV and 4.8 at 8.0 eV.", "Spin–orbit coupling, which is left out, narrows the least direct gap by 0.08 eV, and may move the onsets by as much."]}, "run_times": {"this_property": ["HSE06 single point with band energies (15 atoms, 18 k-points, bands at 3 k-points): 32 s on 16 vCPUs (Intel Xeon).", "r²SCAN+rVV10 single point with independent-particle optics (15 atoms, 36 k-points, 156 bands, k·p interpolation between the k-points): 89 s on 4 vCPUs (Intel Xeon).", "r²SCAN+rVV10 single point with independent-particle optics (15 atoms, 36 k-points, 1 k-point for the optics, 54 empty bands): 71 s on 4 vCPUs (Intel Xeon).", "Together these used 19 vCPU-minutes."]}}